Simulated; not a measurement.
{"molecule": "TiCl3(OEt)", "what": "The cross section and rate for the ionisation of trichloro(ethoxo)titanium by electrons, with its polarisability, in the gas", "formula": "C2H5Cl3OTi", "ligands": {"OEt": "ethoxo"}, "about": "Each species is calculated as one molecule in vacuum, in its lowest form found. Molecules are chosen to fill series, and some have never been made.", "series": ["The ions of MCl3(OEt), in the gas", "The ions of TiCl3X, in the gas", "The ions of TiClₙ(OEt), in the gas", "The ions of TiCl₄₋ₙ(OEt)ₙ, in the gas"], "method": {"structure": "The lowest form found of the neutral, a singlet, from starts that the learned potential OrbMol-v2 proposed. It was relaxed in ωB97X-D3(BJ), in PySCF.", "cross_section": "The binary-encounter-Bethe (BEB) model of Kim and Rudd (Phys. Rev. A 50, 3954), a formula with no fitted constant, on the binding and kinetic energies of Hartree–Fock orbitals from PySCF 2.15.1. Those are in def2-TZVP. The level with the largest share (85%) of the orbital that ωB97X-D3(BJ)'s ion lacks is moved to ωB97M-V's vertical ionisation energy, as is any that lies above that, and the others keep Hartree–Fock's energies, which are often too deep. The rates depend strongly on those levels, so they're rougher than the peak. It's the total over all the ions that a collision gives, but leaves out excitation followed by autoionisation. Orbitals of like energies are listed together. Atoms beyond Ne have that basis uncontracted, and SBKJC core potentials, after Huo and Kim (Chem. Phys. Lett. 319, 576). Ionisation from those cores is left out.", "on_G₀W₀'s_levels": "The same sum, on ωB97X-D3(BJ)'s orbitals in that basis, with their binding energies from PySCF's G₀W₀ (density-fitted, by analytic continuation), and with no level moved. Each estimates a band of the photoelectron spectrum, without spin–orbit coupling, though beyond about 20 eV a real band often breaks up into satellites. Levels that DFT puts deeper than 40 eV only keep DFT's energies, and are marked so. A level's make-up is Löwdin's, in the free atoms' orbitals.", "dipole_and_polarisability": "ωB97M-V without its VV10 term, in PySCF, with all electrons in x2c-TZVPPall and diffuse functions. The polarisability is the electronic part alone, from the dipole in small static fields."}, "checks_against_measurements": ["On 1 measured peak cross section of a transition metal's compound, BEB on Hartree–Fock's levels is off by 0.30 Å² (2.0%), but that is too few to judge. BEB on G₀W₀'s levels is off by 9.7%.", "The rates, and the cross sections away from the peak, aren't checked.", "On 23 measured first photoelectron bands of transition metals' compounds (mostly closed shells), G₀W₀ is off by a mean of 0.25 eV (2.6%) and at most 0.7 eV, which passes the limit of 5% that was set beforehand. Their deeper levels aren't checked.", "On 16 measured polarisabilities (of hydrides, halides, three metallocenes and OsO4), ωB97M-V is off by a mean of 0.31 Å³ (3.6%), which passes the limit of 6% that was set beforehand, as do its trends. It had no case like this one, so this counts as unchecked."], "vertical_ionisation_energy_eV": {"ωB97M-V": 11.16, "PBE0-D3(BJ)": 10.69, "r²SCAN-D4": 10.35, "B2GP-PLYP-D3(BJ)": 11.18, "CCSD(T)": 11.21}, "Hartree–Fock_orbitals_[binding_eV,kinetic_eV,electrons]": [[12.3, 24.1, 2], [12.4, 31.1, 4, "moved to the ionisation energy"], [13.4, 22.9, 2], [13.5, 27.1, 4], [13.7, 30.9, 2], [13.9, 37.5, 2], [14.3, 33.0, 4], [14.7, 25.7, 2], [15.2, 31.0, 2], [15.5, 38.7, 2], [17.2, 47.2, 2], [18.7, 32.5, 2], [18.7, 47.3, 2], [23.8, 42.0, 2], [28.2, 41.5, 2], [29.4, 16.1, 6], [37.2, 73.1, 2], [54.6, 66.3, 6], [85.0, 37.7, 2], [306.9, 435.9, 4], [560.7, 794.3, 2]], "BEB_cross_section_Å²": {"12 eV": 0.172, "15 eV": 1.62, "20 eV": 5.84, "30 eV": 11.8, "50 eV": 17.0, "70 eV": 18.2, "100 eV": 17.9, "200 eV": 14.4, "500 eV": 8.49, "1000 eV": 5.16}, "its_peak": {"eV": 77, "Å²": 18.3}, "BEB_rate_coefficient_for_Maxwellian_electrons_m³_per_s": {"kT = 2 eV": {"value": 2.3e-16, "with_the_methods'_highest_and_lowest_ionisation_energies": [2.3e-16, 3.1e-16]}, "kT = 3 eV": {"value": 2.5e-15, "with_the_methods'_highest_and_lowest_ionisation_energies": [2.5e-15, 2.9e-15]}, "kT = 5 eV": {"value": 2e-14, "with_the_methods'_highest_and_lowest_ionisation_energies": [2e-14, 2.2e-14]}, "kT = 10 eV": {"value": 1.2e-13, "with_the_methods'_highest_and_lowest_ionisation_energies": [1.2e-13, 1.2e-13]}}, "on_G₀W₀'s_levels": {"G₀W₀_levels_[binding_eV,kinetic_eV,electrons,make-up]": [[11.4, 24.4, 2, "100% Cl 3p"], [11.4, 34.8, 4, "70% Cl 3p, 20% O 2p"], [12.3, 28.0, 6, "75% Cl 3p"], [12.7, 30.2, 2, "57% Cl 3p"], [12.7, 36.3, 2, "50% Cl 3p"], [13.0, 36.8, 4, "71% Cl 3p"], [13.4, 26.9, 2, "85% Cl 3p"], [14.2, 39.3, 2, "37% C 2p, 27% O 2p"], [14.4, 32.1, 2, "52% C 2p, 37% H 1s"], [15.5, 46.3, 2, "44% C 2p, 36% O 2p"], [17.0, 48.9, 2, "41% O 2p, 33% C 2p"], [17.1, 31.4, 2, "53% C 2p, 21% H 1s"], [21.3, 43.8, 2, "31% C 2s, 29% H 1s"], [24.4, 16.3, 6, "91% Cl 3s"], [24.8, 43.3, 2, "50% C 2s, 25% H 1s"], [31.3, 72.9, 2, "64% O 2s"], [46.6, 65.1, 6, "97% Ti 3p", "DFT's"], [71.9, 37.0, 2, "97% Ti 3s", "DFT's"], [280.9, 435.5, 4, "99% C 1s", "DFT's"], [524.4, 793.8, 2, "100% O 1s", "DFT's"]], "BEB_cross_section_Å²": {"12 eV": 0.176, "15 eV": 2.55, "20 eV": 7.4, "30 eV": 14.1, "50 eV": 19.6, "70 eV": 20.8, "100 eV": 20.2, "200 eV": 16.1, "500 eV": 9.43, "1000 eV": 5.71}, "its_peak": {"eV": 74, "Å²": 20.8}, "BEB_rate_coefficient_for_Maxwellian_electrons_m³_per_s": {"kT = 2 eV": 3.3e-16, "kT = 3 eV": 3.3e-15, "kT = 5 eV": 2.5e-14, "kT = 10 eV": 1.4e-13}, "agreement": "Its first level, at 11.38 eV, is 2% above ωB97M-V's vertical ionisation energy without its spin–orbit shift. Its peak is 14% above that on Hartree–Fock's levels, and its rate at kT = 3 eV is 35% above theirs."}, "in_ωB97M-V": {"dipole_moment_D": 3.98, "mean_polarisability_Å³": 16.4}, "atoms_in_ωB97X-D3(BJ)_Å": "Ti 0.000 0.000 0.000; Cl 1.851 1.080 0.434; Cl -1.511 1.379 -0.769; Cl 0.357 -1.605 -1.442; C -2.639 -0.143 2.633; C -1.380 -0.985 2.601; O -0.605 -0.674 1.454; H -3.226 -0.394 3.519; H -2.391 0.920 2.667; H -3.248 -0.328 1.746; H -1.609 -2.053 2.555; H -0.749 -0.801 3.475", "run_times": ["ωB97X-D3(BJ) relaxations of a neutral species, with its vibrations, and its single points in four functionals and with spin–orbit coupling, and its ions at that structure, its Hartree–Fock orbitals and its dipole in small fields, in PySCF (12 atoms): 1,624 s on 8 vCPUs (AMD EPYC).", "ωB97X-D3(BJ) single points of a neutral and its cation, with the neutral's Hartree–Fock orbitals and G0W0 levels, in PySCF (12 atoms): 308 s on 8 vCPUs (Intel Xeon)."]}